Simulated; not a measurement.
{"formula": "BaUTiO6", "space_group": "P2_1/c", "property": "surface energy and band edges", "of": {"face": "(0 0 1)", "termination": "O, with O at 0.14 Å and U at 0.58 Å beneath it as cut"}, "method": {"name": "r²SCAN on a slab, with HSE06 for the band edges that are marked so", "program": "dft", "known_error": "In our tests on ten faces, ionisation energies were on average 0.4 eV off in HSE06 and 0.8 in r²SCAN, and up to 1.1 and 1.7 too low (MgO), and seven faces' affinities 0.3 and 0.4 eV off on average, and up to 0.9 and 1.2; the surface energy is untested."}, "notes": ["The band edges are the crystal's own, and leave out the face's states in the gap.", "The cut breaks 14.3 Ba–O (2.79 to 3.08 Å) and 7.2 U–O (2.28 to 2.32 Å) bonds per nm², for the two new faces together.", "The slab is bare and stoichiometric. A learned potential (PET-OMat) chose its cut and starting positions, from which r²SCAN relaxed it, with its middle held. A reconstruction may have been missed.", "The remaining notes are on the crystal's structure and ground state.", "Where empty 5f levels set the gap, that in r²SCAN can be far narrower than a hybrid functional's, and we haven't tested it against measurement.", "With spin–orbit coupling a gap in r²SCAN is usually too narrow, so it needn't be nearer the real one than the gap without."], "caution": "The crystal's structure or ground state is in some doubt; see the notes after the results.", "values": {"surface_energy_J_per_m2": 0.89, "ionisation_energy_eV": 6.05, "electron_affinity_eV": 3.74, "ionisation_energy_hse06_eV": 6.77, "electron_affinity_hse06_eV": 2.9, "gap_at_face_eV": 2.16, "filled_surface_states_above_valence_top_eV": 0.16, "tensile_surface_stress_averaged_over_directions_N_per_m": 0.1, "outer_atoms_move_out_from_slab_middle_A": {"O": 0.03}}, "structure": {"cell": {"a": 6.489, "b": 8.605, "c": 10.25, "beta": 103.37}, "sites": [["Ba", "4e", 0.0374, 0.2335, 0.3418], ["U", "4e", 0.4764, 0.0178, 0.178], ["Ti", "4e", 0.3857, 0.6515, 0.951], ["O", "4e", 0.1214, 0.6613, 0.9475], ["O", "4e", 0.1861, 0.0418, 0.1271], ["O", "4e", 0.2332, 0.0099, 0.7635], ["O", "4e", 0.4169, 0.7151, 0.7774], ["O", "4e", 0.4266, 0.0612, 0.3875], ["O", "4e", 0.4903, 0.1509, 0.9868]], "relaxed_in": "r²SCAN", "starting_structure": "a measured one from the Crystallography Open Database", "slab": {"atoms": 108, "thickness_A": 29.9, "surface_cell": {"a": 6.49, "b": 8.61, "gamma": 90.0}}}, "ground_state": {"method": "r²SCAN", "program": "dft", "energy_above_hull_meV_per_atom": 0, "magnetic_order": "none"}, "notes_on_the_results": {"notes": ["The band edges in HSE06 rest on its gap for the crystal, of 3.87 eV. Spin–orbit coupling, which is left out, may narrow this gap, as it does those of UO₃'s forms by 0.4 to 1.0 eV (Wei et al., 2025). Without it, HSE06's gaps for four of those are 0.3 to 1.3 eV wider than the measured ones. A uranyl group also absorbs light from about 2.5 eV (Skrodzki et al., 2018, Sci. Rep. 8, 11629), by an excitation within the group, which a band gap leaves out.", "The values leave out spin–orbit coupling, which takes the crystal's gap from 2.31 to 1.99 eV, and can move both band edges.", "Another cut of this face gives 0.91 J/m².", "The remaining notes are on the crystal's structure and ground state.", "The ground state's band edges weren't searched for again with spin–orbit coupling, so its gap with that may be too wide."]}, "run_times": {"this_property": ["The learned potential PET-OMat, first guess at the structure, which DFT may not use (36 atoms): 11 s on 4 vCPUs (AMD EPYC).", "The learned potential PET-OMat, screening and relaxations of candidate slabs, 4 runs: from 1.7 min (at most 128 atoms, 1 face) to 15 min (at most 128 atoms, 13 faces) on 16 vCPUs (AMD EPYC), summing to 25 min.", "r²SCAN relaxation in a fixed cell, 12 runs (cell with vacuum): from 69 s (72 atoms, 4 k-points, 7 steps) to 4.1 min (108 atoms, 6 k-points, 8 steps) on 16 vCPUs (Intel Xeon), summing to 24 min.", "r²SCAN single point, 20 runs: from 15 s (36 atoms, 36 k-points) to 2.9 min (108 atoms, 12 k-points, cell with vacuum) on 16 vCPUs (Intel Xeon), summing to 22 min.", "r²SCAN single point (36 atoms, 24 k-points): 41 s on 4 vCPUs (Intel Xeon).", "r²SCAN single point with band energies, 7 runs: from 17 s (36 atoms, 24 k-points, bands at 1 k-point) to 5.6 min (108 atoms, 12 k-points, bands at 16 k-points, cell with vacuum) on 16 vCPUs (Intel Xeon), summing to 19 min.", "r²SCAN single point with band energies (36 atoms, 16 k-points, bands at 1 k-point): 51 s on 4 vCPUs (Intel Xeon).", "HSE06 single point with band energies (36 atoms, 24 k-points, bands at 1 k-point): 6.5 min on 32 vCPUs (Intel Xeon).", "HSE06 single point, 5 runs (72 atoms, cell with vacuum): from 24 min (2 k-points) to 59 min (4 k-points) on 32 vCPUs (Intel Xeon), summing to 3.6 h.", "HSE06 single point (72 atoms, 2 k-points, cell with vacuum): 2.4 h on 16 vCPUs (Intel Xeon).", "Together these used 180 vCPU-hours.", "These runs were for 6 cuts of its faces together."]}}